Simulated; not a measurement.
{"formula": "EuRh2", "space_group": "Fd-3m", "property": "surface energy and work function", "of": {"face": "(1 0 0)", "termination": "half a plane of Eu, with 2 Rh at 0.95 Å beneath it as cut"}, "method": {"name": "r²SCAN on a slab", "program": "dft", "known_error": "In our r²SCAN tests on four faces of Fe and Ni, work functions were 0.25 to 1.0 eV too low, and Fe's mean surface energy matched measurement; other magnets' are untested."}, "notes": ["The slab was started in the crystal's magnetic order, and no other was tried at the face.", "The surface stress is rough: in our test on one face of a metal, it went from 0.8 to 1.9 N/m with the mesh and the thickness.", "The moments are sizes, for each element's outermost atoms, however deep those lie. Each is within a sphere whose radius is about 0.4 of its atom's shortest bond, so a change in that bond at the face changes the value by that alone.", "The cut leaves half of one plane on each side, and a face that ends in a whole plane can have very different values.", "The cut breaks 34.7 Eu–Rh (3.15 Å), 13.9 Rh–Rh (2.68 Å) and 6.9 Eu–Eu (3.29 Å) bonds per nm², for the two new faces together.", "The slab is bare and stoichiometric. A learned potential (PET-OMat) chose its cut and starting positions, from which r²SCAN relaxed it. A reconstruction may have been missed, and no other thickness was tried.", "The remaining notes are on the crystal's structure and ground state.", "r²SCAN puts Eu's filled 4f levels too high, which narrows the gap of a compound of divalent Eu or closes it, and its volume can be 5% too small. It also binds trivalent Eu too weakly, by about 0.6 eV for each Eu atom beyond its usual error, in our test against measurement.", "r²SCAN can give a metal moments that are too large, or that the real one lacks, and can choose the wrong order."], "values": {"surface_energy_J_per_m2": 1.65, "work_function_eV": 3.24, "tensile_surface_stress_averaged_over_directions_N_per_m": 1.3, "outer_atoms_move_out_from_slab_middle_A": {"Eu": -0.08}, "moment_within_spheres_of_topmost_atoms_μB": {"Eu": 6.86, "Rh": 0.45}, "their_moment_within_spheres_in_the_crystal_μB": {"Eu": 6.71, "Rh": 0.37}}, "structure": {"origin_choice": 2, "cell": {"a": 7.591}, "sites": [["Eu", "8a", 0.125, 0.125, 0.125], ["Rh", "16d", 0.5, 0.5, 0.5]], "relaxed_in": "r²SCAN", "starting_structure": "a measured one from the Crystallography Open Database", "slab": {"atoms": 36, "thickness_A": 11.4, "surface_cell": {"a": 7.59, "b": 7.59, "gamma": 90.0}}}, "ground_state": {"method": "r²SCAN", "program": "dft", "energy_above_hull_meV_per_atom": 0, "magnetic_order": "ferromagnetic"}, "notes_on_the_results": {"notes": ["Another cut of this face gives 1.63 J/m²."]}, "run_times": {"this_property": ["The learned potential PET-OMat, first guess at the structure, which DFT may not use (6 atoms): 11 s on 4 vCPUs (Intel Xeon).", "The learned potential PET-OMat, screening and relaxations of candidate slabs, 3 runs (at most 96 atoms): from 45 s (1 face) to 81 s (7 faces) on 16 vCPUs, summing to 3.2 min.", "r²SCAN relaxation in a fixed cell, 6 runs (spin-polarised, cell with vacuum): from 32 s (18 atoms, 49 k-points, 5 steps) to 6.9 min (60 atoms, 16 k-points, 5 steps) on 16 vCPUs (AMD EPYC), summing to 16 min.", "r²SCAN single point, 10 runs (spin-polarised): from 76 s (18 atoms, 121 k-points, cell with vacuum) to 7.3 min (60 atoms, 36 k-points, cell with vacuum) on 16 vCPUs, summing to 30 min.", "r²SCAN single point, 2 runs (6 atoms, spin-polarised): 1.9 min (1,815 k-points) and 3.4 min (1,914 k-points) on 4 vCPUs (AMD EPYC).", "Together these used 13 vCPU-hours.", "These runs were for 6 cuts of its faces together."]}}